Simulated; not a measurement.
{"formula": "CaBi2O5", "space_group": "P2_1/c", "property": "Bader charges", "method": {"name": "r²SCAN, with Bader's analysis of the density", "program": "our DFT code", "known_error": "In our tests on over 100 crystals, our DFT code's and VASP's mean charges of an element differed by 0.01 e in the median, and by about 0.3 e at most, in perchlorates, where our DFT code's match a calculation with all the electrons."}, "notes": ["Sites are numbered by element in the order of the structure's list, and are given only where an element's atoms differ by 0.05 e or more.", "A Bader charge is not an oxidation state: in a salt it's usually smaller, and in an alloy it also counts how the atoms share the space.", "Our own script averages the atoms' charges, and gives any maximum of the density on a bond between two like atoms of a non-metal or metalloid to those atoms.", "The values leave out spin–orbit coupling.", "The remaining notes are on the crystal's structure and ground state.", "The gap in r²SCAN is typically 20 to 30% too narrow, by our tests."], "caution": "The crystal's structure or ground state is in some doubt; see the notes after the results.", "values": {"mean_charges_e": {"Ca": 1.63, "Bi": 2.2, "O": -1.21}, "charges_of_unlike_sites_e": {"Bi1": 2.45, "Bi2": 1.95, "O1": -1.17, "O2": -1.2, "O3": -1.31, "O4": -1.18, "O5": -1.17}, "mean_basin_volumes_Å3": {"Ca": 12.6, "Bi": 19.0, "O": 18.6}}, "structure": {"cell": {"a": 5.867, "b": 11.841, "c": 8.886, "beta": 108.84}, "sites": [["Ca", "4e", 0.035, 0.0949, 0.1663], ["Bi", "4e", 0.3833, 0.6231, 0.0523], ["Bi", "4e", 0.4574, 0.0977, 0.8537], ["O", "4e", 0.2178, 0.5484, 0.1904], ["O", "4e", 0.2288, 0.7222, 0.49], ["O", "4e", 0.2724, 0.0272, 0.013], ["O", "4e", 0.3049, 0.2051, 0.3483], ["O", "4e", 0.3446, 0.5336, 0.8488]], "relaxed_in": "r²SCAN", "starting_structure": "a calculated one from the Alexandria database"}, "ground_state": {"method": "r²SCAN", "program": "our DFT code", "energy_above_hull_meV_per_atom": 118, "magnetic_order": "none"}, "notes_on_the_results": {"notes": ["The remaining notes are on the crystal's structure and ground state.", "Another structure of this formula, one from the Materials Project in space group Pbca, lies 110 meV per atom below the crystal."]}, "run_times": {"this_property": ["Our DFT code, r²SCAN single point with Bader charges (32 atoms, 80 k-points): 25 s on 16 vCPUs (AMD EPYC)."]}}